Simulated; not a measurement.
{"material": "amorphous As₅₀Te₄₀Se₁₀", "family": "infrared chalcogenide glasses", "design": {"base": "As", "second": "Se", "second_percent": 10, "third": "Te", "third_percent": 40, "fourth": null, "fourth_percent": 0}, "nominal_atomic_percent": {"As": 50.0, "Se": 10.0, "Te": 40.0}, "method": "One cell of this glass, which learned potentials quenched from the melt and DFT then relaxed. One cell's values scatter about the glass's. The melts were cooled under a load, which was chosen to bring six trial glasses near their measured densities. So fast a quench leaves more disorder than a real glass has, and the composition may really crystallise or unmix. VASP then calculated the cells in r²SCAN+rVV10 at one k-point, without spin. A cell counts as relaxed if no force is over 0.15 eV/Å. A learned potential proposes how the ions follow a strain or a field, and directions in which it slides are pinned. That can leave one cell's modulus a fifth too high. The moduli are Voigt's averages, an upper bound. Neighbours are counted within 0.4 Å of the sum of their covalent radii but not across four-membered rings, and their means are over the atoms. The mean bond length averages each kind of bond's median. The formation energy is from the elements' crystals and molecules, whose runs had their own cutoff and k-meshes, with no correction. The electrons' responses are plain r²SCAN's. The spectrum is of independent electrons on a finer mesh, with the empty bands raised by HSE06's shift. Tauc's line is fitted where α is 100,000 to 400,000 per cm. The index is at 1550 nm, from that spectrum alone. The index leaves out the defects' absorption, below the Tauc gap or under 0.25 eV in r²SCAN. A nearly gapless cell's index can be a fifth from the others'.", "check_against_measurements": {"summary": "Against measurements on chalcogenide films and glasses, this method's mean error, and its root-mean-square error in a change, were: density 3% low and 4% (32 cases, and 1 with no value); Young's modulus 14% low and 20% (32 cases); index 7% high and 11% (18 cases); dielectric constant κ 4% high and 24% (8 cases, and 2 with no value); Tauc gap 22% low and 29% (27 cases). Over amorphous materials of all sorts, they were 1% high and 2% for 50 bond lengths, and 1% high and 13% for 53 coordination numbers. Between like materials the Tauc gap did no better than predicting no change. There were too few cases to judge dielectric constant κ. No formation energy or thermal conductivity was compared.", "properties": {"density": {"bar": "met", "least_change_taken_as_resolved": "10%"}, "Young's modulus": {"bar": "missed, with an error in a change of 20%, against a bar of 13% and 44% for predicting no change", "least_change_taken_as_resolved": "22%"}, "refractive index": {"bar": "missed, with an error in a change of 11%, against a bar of 3.5% and 22% for predicting no change", "least_change_taken_as_resolved": "13%"}, "mean bond length": {"bar": "missed, with an error in a change of 2.7% among films, against a bar of 2% and 22% for predicting no change", "least_change_taken_as_resolved": "4%"}, "mean coordination number": {"bar": "missed, with an error in a change of 13% (15% among films), against a bar of 10% and 69% for predicting no change", "least_change_taken_as_resolved": "17%"}}, "failed": {"Tauc gap, between like materials": "an error in a change of 29%, against a bar of 9% and 24% for predicting no change"}}, "atoms_in_the_cell": {"As": 50, "Se": 10, "Te": 40}, "density_g_per_cm3": 5.254, "youngs_modulus_gpa": 22.542, "mean_coordination": 2.54, "mean_bond_length_angstrom": 2.597, "formation_energy_ev_per_atom": 0.086, "static_dielectric_constant": 19.71, "refractive_index": 4.164, "tauc_gap_ev": 0.828, "bulk_modulus_gpa": 17.023, "shear_modulus_gpa": 8.81, "electronic_dielectric_constant": 14.813, "hse06_gap_between_levels_at_gamma_ev": 0.742, "failures": [], "structure_from_the_learned_potential": {"cubic_cell_side_angstrom": 14.426, "positions_angstrom": {"As": [[11.268, 3.454, 7.784], [13.672, 13.636, 7.003], [5.672, 7.803, 11.839], [7.169, 7.153, 4.663], [5.196, 9.896, 2.395], [4.326, 14.392, 10.89], [13.945, 11.003, 9.909], [7.847, 12.705, 4.633], [1.871, 11.615, 10.474], [12.082, 2.257, 0.76], [13.639, 2.867, 8.313], [2.416, 11.546, 8.044], [4.47, 1.821, 7.97], [6.93, 2.009, 7.763], [4.164, 2.382, 10.394], [10.04, 8.63, 14.118], [9.281, 6.706, 12.687], [1.946, 6.181, 1.211], [7.486, 10.271, 5.225], [13.076, 13.218, 9.372], [1.611, 14.389, 3.428], [7.203, 14.002, 8.241], [0.46, 3.057, 1.882], [0.399, 10.117, 7.758], [5.012, 10.429, 4.816], [12.249, 4.322, 11.631], [7.818, 9.703, 14.09], [10.165, 1.179, 5.079], [13.592, 13.859, 3.433], [12.862, 11.081, 13.102], [11.744, 12.176, 0.623], [5.368, 7.122, 6.967], [13.51, 8.977, 14.225], [8.802, 4.343, 6.313], [1.731, 3.76, 12.994], [11.299, 6.722, 5.041], [4.989, 10.758, 13.641], [7.401, 14.188, 10.673], [1.704, 13.775, 7.191], [7.677, 11.725, 10.98], [2.078, 12.564, 5.043], [7.673, 10.009, 2.132], [0.226, 10.595, 2.808], [10.814, 10.002, 12.193], [4.24, 5.985, 10.828], [9.281, 4.423, 2.638], [14.269, 4.333, 6.368], [0.128, 4.849, 0.178], [10.672, 4.263, 4.677], [4.714, 13.808, 8.444]], "Se": [[14.075, 4.452, 10.061], [13.626, 13.683, 1.007], [3.889, 8.645, 13.314], [3.372, 5.312, 13.882], [6.826, 1.616, 5.381], [1.157, 9.792, 0.715], [13.638, 11.417, 6.125], [7.559, 12.429, 2.239], [10.468, 1.177, 7.486], [5.32, 11.231, 11.27]], "Te": [[6.843, 6.462, 13.778], [6.572, 3.11, 11.015], [6.605, 4.388, 4.853], [11.012, 9.699, 8.144], [8.685, 12.136, 13.383], [9.869, 0.347, 11.227], [9.092, 6.878, 6.868], [12.597, 1.792, 4.12], [1.879, 1.671, 0.187], [4.714, 9.118, 8.494], [11.307, 4.819, 0.958], [9.016, 7.079, 2.704], [0.227, 7.822, 12.123], [10.668, 9.747, 5.421], [13.328, 6.662, 2.914], [11.991, 7.818, 11.074], [2.487, 4.232, 3.116], [6.197, 3.229, 0.859], [3.033, 12.448, 14.308], [8.767, 8.017, 10.514], [10.437, 12.888, 4.87], [4.661, 13.04, 4.986], [5.883, 5.3, 8.836], [10.611, 12.321, 9.153], [7.275, 10.469, 7.798], [2.538, 7.577, 9.664], [8.213, 2.079, 13.63], [1.685, 14.219, 10.827], [10.166, 4.17, 10.029], [5.553, 0.874, 2.086], [5.093, 14.254, 13.902], [12.099, 10.187, 2.329], [4.931, 7.357, 2.892], [12.919, 6.481, 7.176], [2.223, 4.561, 7.438], [12.726, 1.908, 12.589], [9.817, 1.013, 1.278], [2.048, 1.884, 5.152], [3.252, 6.392, 5.551], [0.46, 8.48, 4.347]]}}, "structure_relaxed_by_dft": {"cubic_cell_side_angstrom": 14.497, "positions_angstrom": {"As": [[11.041, 3.568, 8.127], [13.934, 13.788, 6.752], [5.738, 7.65, 11.933], [7.014, 7.073, 4.45], [5.172, 9.939, 2.529], [4.356, 0.042, 11.172], [14.17, 11.021, 9.615], [8.255, 12.524, 4.709], [2.069, 11.55, 10.142], [12.118, 2.154, 1.302], [13.381, 3.002, 8.808], [2.614, 11.707, 7.701], [4.707, 1.571, 7.978], [7.181, 1.845, 8.132], [3.972, 2.32, 10.261], [10.14, 8.726, 14.311], [9.343, 6.764, 12.911], [1.353, 6.329, 1.532], [7.545, 10.195, 5.504], [13.277, 13.238, 9.069], [1.999, 0.321, 3.157], [7.47, 13.973, 8.72], [0.709, 2.884, 0.922], [0.576, 10.265, 7.408], [5.117, 10.48, 4.983], [11.839, 4.069, 12.026], [7.862, 9.713, 14.271], [9.821, 1.392, 5.284], [14.068, 14.091, 3.208], [13.03, 11.178, 13.046], [12.05, 12.624, 0.345], [5.165, 7.196, 6.937], [13.48, 9.09, 14.234], [8.533, 4.319, 6.461], [1.775, 4.928, 12.72], [11.262, 6.769, 5.442], [5.127, 10.82, 13.631], [7.854, 14.451, 11.11], [1.864, 13.972, 7.017], [7.98, 11.978, 11.373], [2.333, 12.968, 4.782], [7.655, 9.883, 2.262], [0.33, 10.65, 2.765], [10.835, 10.154, 12.352], [4.419, 5.694, 10.952], [9.118, 4.143, 2.779], [14.166, 4.44, 6.871], [14.44, 5.063, 14.422], [10.377, 3.812, 4.896], [4.982, 13.711, 8.874]], "Se": [[13.63, 4.641, 10.512], [14.122, 13.862, 0.803], [3.962, 8.741, 13.206], [3.464, 5.509, 14.301], [7.357, 1.397, 5.734], [1.104, 9.501, 0.805], [13.792, 11.579, 5.885], [7.495, 12.297, 2.424], [10.593, 1.241, 7.562], [5.58, 11.449, 11.331]], "Te": [[6.933, 6.5, 13.995], [5.936, 3.547, 11.508], [6.504, 4.53, 4.753], [11.265, 9.545, 8.073], [8.583, 12.256, 13.907], [10.569, 14.395, 10.901], [9.082, 6.809, 6.952], [12.917, 1.894, 3.823], [1.687, 2.285, 13.123], [4.454, 9.006, 8.689], [11.321, 4.667, 1.338], [9.05, 6.81, 2.729], [0.081, 7.915, 12.143], [11.113, 9.371, 5.151], [13.619, 6.66, 3.027], [11.694, 8.011, 10.972], [2.834, 4.021, 2.255], [6.227, 3.05, 0.882], [3.08, 12.337, 14.439], [8.734, 8.067, 10.73], [10.794, 12.761, 4.092], [4.933, 13.129, 5.054], [5.81, 5.336, 8.714], [10.893, 12.247, 8.391], [7.147, 10.119, 8.111], [1.84, 7.336, 9.519], [8.445, 2.056, 13.982], [1.767, 14.05, 10.788], [9.805, 3.973, 10.39], [5.657, 0.866, 2.497], [4.763, 14.487, 14.398], [11.952, 10.778, 2.299], [4.749, 7.353, 2.955], [13.103, 6.787, 7.402], [2.052, 5.003, 7.965], [12.088, 1.466, 12.593], [9.793, 0.952, 1.615], [2.191, 2.431, 4.643], [3.052, 6.359, 5.614], [0.479, 8.672, 4.406]]}}, "run_times": ["melt and quench on a learned NEP in LAMMPS, and an anneal on PET-MAD-S 1.6, 6 runs (100 atoms): 758 to 792 s each on 4 vCPUs (Intel Xeon).", "r²SCAN+rVV10 relaxation in VASP, 6 runs (100 atoms): 1,428 to 2,679 s each on 16 vCPUs (AMD EPYC, Intel Xeon).", "r²SCAN response to a field in VASP, 2 runs (100 atoms): 2,045 to 7,191 s each on 16 vCPUs (AMD EPYC).", "r²SCAN+rVV10 force constants in VASP, 2 runs (100 atoms): 611 to 633 s each on 16 vCPUs (AMD EPYC, Intel Xeon).", "r²SCAN+rVV10 elastic constants in VASP, 5 runs (100 atoms): 718 to 1,018 s each on 16 vCPUs (AMD EPYC, Intel Xeon).", "HSE06 levels in VASP, 4 runs (100 atoms): 177 to 547 s each on 16 vCPUs (AMD EPYC, Intel Xeon).", "r²SCAN optical spectrum in VASP, 4 runs (100 atoms): 584 to 824 s each on 16 vCPUs (AMD EPYC).", "r²SCAN response to a field in VASP, with no result, 2 runs: 188 to 11,323 s each on 16 vCPUs (AMD EPYC, Intel Xeon).", "r²SCAN+rVV10 elastic constants in VASP, with no result: 1,336 s on 16 vCPUs (AMD EPYC)."]}